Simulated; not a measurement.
{"formula": "MgF2", "space_group": "P4_2/mnm", "property": "point defect", "of": {"defect": "Zn on Mg's site"}, "method": {"name": "HSE06 supercell at one k-point, with the atoms held where r²SCAN left them after a search in PBEsol, and corrected for its size", "program": "VASP 6.6.1, with our DFT code for the band gap and the permittivities, and pydefect 0.10.1 for the correction", "known_error": "This sort of defect wasn't checked systematically, but donors' levels deeper than 0.1 eV were 0.3 eV from measured ones on average, and anion vacancies' 0.5 eV; it binds localised holes less deeply than our study in r²SCAN, by up to 2 eV in the widest gaps."}, "notes": ["Charges from +2 to −2 were calculated, in a supercell of 78 atoms whose images lie 9.7 Å apart. There, at one mean-value k-point, away from Γ, VASP relaxed 16 defect structures with PBEsol, and then, with r²SCAN, the best at each charge that the defect held. A relaxation stops, often at its first step in the second functional, once it is predicted to gain under 4 meV more in the first or 8 meV in the second, and that gain is counted. One that runs out of steps may have up to 50 meV left. The size correction (after Kumagai and Oba) uses a static permittivity of 4.6 to 5.4 by axis.", "An electron that might trap itself beside it wasn't sought.", "The remaining notes are on the crystal's structure and ground state.", "The gap of a halide in r²SCAN is typically 25 to 35% too narrow, by our tests."], "caution": "Some of these results are doubtful; see the notes after them.", "structure": {"cell": {"a": 4.622, "c": 3.046}, "sites": [["Mg", "2a", 0, 0, 0], ["F", "4f", 0.303, 0.303, 0]], "relaxed_in": "r²SCAN", "starting_structure": "a calculated one from the Materials Project"}, "values": {"stable_charges": null, "transition_levels": null}, "ground_state": {"method": "r²SCAN", "program": "our DFT code", "energy_above_hull_meV_per_atom": 0, "magnetic_order": "none"}, "notes_on_the_results": {"notes": ["VASP then ran HSE06 on four of the defect's structures and on the perfect cell, with the atoms held. Those are the states that were stable in r²SCAN or might become so, and the hybrid hasn't tested any other charge. The valence-band top is the perfect cell's highest level, moved by r²SCAN's step from its k-point to the true top, and the gap of 9.5 eV is HSE06's by our DFT code.", "Its levels in HSE06 aren't settled, since the study in r²SCAN, with self-interaction taken out, traps a hole on it, and the hybrid binds it less than that study does, and by under 0.6 eV if at all, on a structure from that study.", "Counting from the valence-band top, the study from r²SCAN's energies, in the same gap, has (+1/0) at 2.15 eV; (0/−2) at 9.21 eV. That study's energy at a charge of +1 isn't plain r²SCAN's, whose self-interaction tends to spread a carrier. The trapped hole's energy is taken from its orbital, as calculated in the same structure without that carrier.", "These further numbers aren't settled. By HSE06's own states, at +1, 0, −1 and −2, (+1/0) lies 0.03 eV above the valence-band top, and (0/−2) lies 0.20 eV below the conduction-band bottom.", "The remaining notes are on the crystal's structure and ground state.", "The crystal's relaxation began in space group Pnnm with 6 atoms in the primitive cell, and ended within 0.03 Å of the higher symmetry of space group P4_2/mnm."]}, "run_times": {"this_property": ["Our DFT code, r²SCAN single point (6 atoms, 128 k-points): 4 s on 4 vCPUs (AMD EPYC).", "Our DFT code, HSE06 single point with band energies (6 atoms, 108 k-points, bands at 2 k-points): 10 s on 16 vCPUs (AMD EPYC).", "Our DFT code, r²SCAN single point with band energies (6 atoms, 490 k-points, bands at 4 k-points): 8 s on 4 vCPUs (AMD EPYC).", "Our DFT code, r²SCAN DFPT Γ-point phonons, permittivity and Born charges with their ground state (6 atoms, 128 k-points, further k-points of its own for the field's response): 13 s on 4 vCPUs (AMD EPYC).", "pydefect, finite-size charge corrections, 24 runs: 2 to 3 s each on 4 vCPUs (AMD EPYC), summing to 59 s.", "Its runs, timed or not, include those on the perfect crystal, and the semilocal search for the defect's structures."]}}